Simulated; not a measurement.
{"formula": "Li2ScUS4", "space_group": "P2/m", "property": "band gap", "method": {"name": "HSE06, without phonons or spin–orbit coupling", "program": "dft", "known_error": "In our tests HSE06 left no gap in two magnets that are measured to have one of about 1 eV or more."}, "notes": ["The calculation keeps the crystal's symmetry, so it could miss a gap that needs orbitals or charges to order, or atoms to pair.", "The remaining notes are on the crystal's structure and ground state.", "A partly filled 5f shell has several states in r²SCAN, and a calculation can end in one that is up to 0.1 eV per atom above the lowest, with another gap and another ranking of the magnetic orders.", "The ground state's moments on uranium are the spins alone, without the orbital moments that spin–orbit coupling brings. The real moments on uranium, and their order, may be quite different, or they may vanish.", "r²SCAN puts the filled 5f levels of uranium too high and the empty ones too low, which can close a gap, and then makes its magnetic order unreliable.", "r²SCAN can give a metal moments that are too large, or that the real one lacks, and can choose the wrong order."], "caution": "The crystal's structure or ground state is in some doubt; see the notes after the results.", "structure": {"cell": {"a": 6.684, "b": 3.819, "c": 6.547, "beta": 109.99}, "sites": [["Li", "1a", 0, 0, 0], ["Li", "1e", 0.5, 0.5, 0], ["Sc", "1f", 0, 0.5, 0.5], ["U", "1g", 0.5, 0, 0.5], ["S", "2m", 0.235, 0, 0.7437], ["S", "2n", 0.2322, 0.5, 0.2478]], "relaxed_in": "r²SCAN", "starting_structure": "a calculated one from the Alexandria database"}, "values": {"band_gap_eV": 0.0}, "ground_state": {"method": "r²SCAN", "program": "dft", "energy_above_hull_meV_per_atom": 46, "band_gap_eV": 0.0, "band_gap_with_spin_orbit_eV": 0.0, "magnetic_order": "ferromagnetic", "kind_of_order_is_decided_in_this_method": false}, "notes_on_the_results": {"notes": ["It isn't counted as a half-metal in HSE06: the minority spin has a gap of 3.00 eV, but the Fermi level lies at or beyond its upper edge.", "The remaining notes are on the crystal's structure and ground state.", "The magnetic order is undecided, since the lowest states are too close to rank with confidence."]}, "run_times": {"this_property": ["HSE06 single point with band energies, 2 runs (8 atoms, 96 k-points, bands at 5 k-points, spin-polarised): 6.2 to 18 min each on 16 vCPUs (Intel Xeon).", "PBEsol+U single point, 3 runs (8 atoms, 16 k-points, spin-polarised): 6 to 65 s each on 4 vCPUs (Intel Xeon), summing to 79 s.", "PBEsol+U search for the lowest filling of the orbitals (8 atoms, 16 k-points, spin-polarised, light settings): 55 s on 4 vCPUs (Intel Xeon).", "HSE06 single point with band energies, with its SCF unconverged, 4 runs (8 atoms, 96 k-points, bands at 5 k-points, spin-polarised): 78 s to 5.5 min each on 16 vCPUs, summing to 11 min.", "Together these used 9.5 vCPU-hours."]}}